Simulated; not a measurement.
{"formula": "ScOs2", "space_group": "P6_3/mmc", "property": "relaxed structure and ground state", "method": {"name": "LDA", "program": "dft", "in_general": "The crystal is relaxed with density functional theory in a plane-wave PAW code, using LDA, the local density approximation, with spin. DFT starts from a learned potential's guess (PET-MAD or PET-OMat) where that lies near the starting structure, and from the starting structure too where the guess goes far. A few collinear magnetic orders are tried wherever a moment survives, and the relaxation keeps the starting symmetry unless such an order lowers it. All this is at 0 K, for perfectly ordered crystals, without zero-point energy, spin–orbit coupling, a Hubbard U or long-range dispersion forces.", "caveats": ["Its PAW files were made for PBE, and in tests two programs' LDA formation energies typically differed by 0.01 eV per atom, and by 0.02 in oxides."]}, "values": {"volume_Å3_per_atom": 15.96, "density_g_per_cm3": 14.76, "formation_energy_eV_per_atom": -0.367, "band_gap_eV": 0.0, "magnetic_order": "none"}, "structure": {"cell": {"a": 5.133, "c": 8.393}, "sites": [["Sc", "4f", "1/3", "2/3", 0.0672], ["Os", "2a", 0, 0, 0], ["Os", "6h", 0.8268, 0.6536, 0.25]], "relaxed_in": "LDA", "starting_structure": "a calculated one from the Materials Project", "before_relaxation": {"space_group": "P6_3/mmc", "cell": {"a": 5.177, "c": 8.597}, "sites": [["Sc", "4f", "1/3", "2/3", 0.067], ["Os", "2a", 0, 0, 0], ["Os", "6h", 0.8272, 0.6544, 0.25]]}}, "notes_on_the_results": {"notes": ["Relaxed ScOs₂: space group P6_3/mmc, 12 atoms in the primitive cell, 15.96 Å³ per atom, 14.76 g/cm³", "Neighbours: Sc has 12 Os (6 at 2.99 and 6 at 3.02 Å) and 4 Sc (1 at 3.07 and 3 at 3.17 Å). Os1 has 6 Os at 2.60 Å and 6 Sc at 3.02 Å [icosahedron]. Os2 has 6 Os (2 at 2.47, 2 at 2.60 and 2 at 2.67 Å) and 6 Sc (4 at 2.99 and 2 at 3.02 Å) [icosahedron].", "Formation energy: −0.367 eV per atom, from hcp Sc (space group P6_3/mmc) and hcp Os (space group P6_3/mmc).", "Magnetism: no moments. No lower state came from starting with parallel or opposed spins.", "Band gap (LDA): none, so it is a metal. The density of states at the Fermi level, averaged over about 0.1 eV, is 0.89 per eV per atom."]}, "run_times": {"this_calculation": ["LDA single point, 10 runs (12 atoms): from 5 s (75 k-points, spin-polarised) to 18 s (245 k-points, spin-polarised, light settings) on 4 vCPUs (AMD EPYC), summing to 93 s.", "LDA single point (12 atoms, 245 k-points, spin-polarised, light settings): 11 s on 16 vCPUs (AMD EPYC).", "LDA relaxation (12 atoms, 320 k-points, 6 steps): 10 s on 4 vCPUs (AMD EPYC).", "LDA single point with band energies (12 atoms, 320 k-points, bands at 125 k-points): 16 s on 4 vCPUs (AMD EPYC).", "Together these used 11 vCPU-minutes."]}}